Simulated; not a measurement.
{"formula": "C14H12N2O8", "space_group": "P-1", "property": "band gap under pressure", "method": {"name": "r²SCAN+rVV10, from cells of slightly less and more volume with the shape and atoms relaxed, at 0 K", "program": "dft", "known_error": "In our tests of r²SCAN on nine mostly stiff crystals without moments, the gap's dE/d ln V was on average 1.0 eV from the measured one and its dE/dP 7 meV per GPa, though a soft crystal's error per GPa can be many times that."}, "notes": ["Its molecules, chains or layers are only weakly bound to one another, so the modulus, and any slope per GPa, is rough.", "The remaining notes are on the crystal's structure and ground state.", "In a crystal of molecules, the gap in r²SCAN+rVV10 was typically 35 to 45% narrower than by G₀W₀ in our tests."], "structure": {"cell": {"a": 3.587, "b": 9.712, "c": 10.355, "alpha": 116.48, "beta": 97.77, "gamma": 95.42}, "sites": [["C", "2i", 0.0453, 0.2106, 0.4924], ["C", "2i", 0.0327, 0.1876, 0.2567], ["C", "2i", 0.272, 0.3565, 0.5566], ["C", "2i", 0.2542, 0.3336, 0.3153], ["C", "2i", 0.3221, 0.7597, 0.1827], ["C", "2i", 0.3808, 0.4215, 0.4678], ["C", "2i", 0.4573, 0.7516, 0.044], ["H", "2i", 0.0702, 0.8858, 0.8599], ["H", "2i", 0.0572, 0.8427, 0.4438], ["H", "2i", 0.1606, 0.5414, 0.932], ["H", "2i", 0.2458, 0.9799, 0.6974], ["H", "2i", 0.3262, 0.3754, 0.2397], ["H", "2i", 0.3549, 0.4162, 0.6752], ["O", "2i", 0.0976, 0.6438, 0.1658], ["O", "2i", 0.33, 0.6206, 0.9208], ["O", "2i", 0.3318, 0.1416, 0.9535], ["O", "2i", 0.4492, 0.8831, 0.2997], ["N", "2i", 0.0656, 0.8697, 0.6542]], "relaxed_in": "r²SCAN+rVV10", "starting_structure": "a measured one from the Crystallography Open Database"}, "values": {"gap_slope_with_pressure_meV_per_GPa": 63.8, "gap_slope_with_log_volume_eV": -1.27, "least_direct_gap_slope_with_log_volume_eV": -1.27, "hydrostatic_bulk_modulus_GPa": 20.0}, "ground_state": {"method": "r²SCAN+rVV10", "program": "dft", "energy_above_hull_meV_per_atom": 195, "band_gap_eV": 2.2, "magnetic_order": "none"}, "notes_on_the_results": {"notes": ["With 2% less and more volume (steps of 0.02 in ln V), and the shape and atoms relaxed, the pressure changes by +0.43 and −0.37 GPa, which is a bulk modulus of 20.0 GPa. Each 1% of volume changes a by 0.59%, b by 0.30% and c by 0.16%, and the angles too.", "The r²SCAN+rVV10 gap changes by +26 meV when squeezed and by −25 meV when stretched, so dE/d ln V is −1.27 eV and dE/dP is 63.8 meV per GPa.", "The gap stays direct, so the least direct gap has nearly the same slope."]}, "run_times": {"this_property": ["r²SCAN+rVV10 relaxation in a fixed cell, 11 runs (36 atoms, 144 k-points): from 13 s (1 step) to 1.9 min (9 steps) on 16 vCPUs, summing to 11 min.", "r²SCAN+rVV10 single point with band energies, 3 runs (36 atoms, 40 k-points, bands at 87 k-points): 13 to 17 s each on 16 vCPUs (Intel Xeon), summing to 46 s.", "Together these used 3.1 vCPU-hours."]}}